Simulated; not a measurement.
{"formula": "Lu3(SeO3)4F", "space_group": "P6_3", "property": "relaxed structure and formation energy", "method": {"name": "r²SCAN", "program": "dft", "known_error": "On oxides and halides in our tests, it missed measured formation enthalpies by 0.07 eV per atom and volumes by 1% on average. Its competing phases and elements may have used any of our builds. Put on one zero, their energies agreed within 0.13 meV per atom in nine of ten, but about one magnetic run in fifty ended in another state."}, "notes": ["A learned potential took the relaxation's first steps, and DFT finished it. No distortion of lower symmetry was looked for, except any that an order of spins or orbitals brings, so the crystal may be unstable against one.", "The hull is built from a list of measured and predicted phases of these elements, in the same method. Most of those were relaxed by a learned potential and then loosely by DFT, which in a few left the potential's cell as it was.", "A label such as Se1 counts that element's sites, in the structure's order.", "The formation energy is relative to hcp Lu (ferromagnetic in r²SCAN, unlike the real metal; the moments lower that metal by about 25 meV per Lu atom), trigonal Se, O₂ molecules and F₂ molecules.", "Our list of phases has no other structure of this formula, so none was compared.", "The gap in r²SCAN is typically 20 to 30% too narrow, by our tests."], "structure": {"cell": {"a": 9.918, "c": 7.051}, "sites": [["Lu", "6c", 0.0694, 0.5262, 0], ["Se", "2b", "1/3", "2/3", 0.5943], ["Se", "6c", 0.1374, 0.2999, 0.2798], ["O", "6c", 0.0812, 0.7231, 0.4442], ["O", "6c", 0.0915, 0.4466, 0.2949], ["O", "6c", 0.1236, 0.7646, 0.0712], ["O", "6c", 0.1585, 0.5428, 0.7015], ["F", "2b", "1/3", "2/3", 0.0308]], "relaxed_in": "r²SCAN", "before_relaxation": {"source": "a measured one from the Crystallography Open Database", "space_group": "P6_3", "cell": {"a": 9.883, "c": 7.066}, "sites": [["Lu", "6c", 0.0696, 0.5262, 0], ["Se", "2b", "1/3", "2/3", 0.5934], ["Se", "6c", 0.1371, 0.2993, 0.278], ["O", "6c", 0.0822, 0.7223, 0.44], ["O", "6c", 0.089, 0.4428, 0.2945], ["O", "6c", 0.1262, 0.7672, 0.0702], ["O", "6c", 0.1596, 0.543, 0.6995], ["F", "2b", "1/3", "2/3", 0.0333]]}}, "values": {"formation_energy_eV_per_atom": -2.172, "energy_above_hull_meV_per_atom": 0, "cohesive_energy_eV_per_atom": 5.08, "band_gap_eV": 5.19, "gap_is_direct": true, "least_direct_gap_eV": 5.19, "density_g_per_cm3": 5.82, "volume_Å3_per_atom": 15.02, "magnetic_order": "none", "dimensions_of_bonding": 3, "is_polar": true, "nearest_neighbours_Å": {"Se–O": 1.67, "Lu–O": 2.19, "Lu–F": 2.28}, "neighbours": {"Lu": "7 O (6 at 2.19 to 2.46 and 1 at 2.91 Å) and 1 F at 2.28 Å", "Se1 and Se2": "3 O at 1.67 to 1.73 Å [SeO₃ trigonal pyramid]", "O1": "1 Se at 1.67 Å and 1 Lu at 2.19 Å", "O2 and O4": "1 Se at 1.72 to 1.73 Å and 2 Lu at 2.26 to 2.46 Å", "O3": "1 Se at 1.70 Å and 2 Lu at 2.20 and 2.91 Å", "F": "3 Lu at 2.28 Å"}, "shortest_distances_of_other_pairs_Å": {"Lu–Lu": 3.73}, "lowest_mixture_of_other_formulas": [{"formula": "Lu2(SeO3)3", "space_group": "P-1", "share_of_atoms": 0.7, "formation_energy_eV_per_atom": -2.002, "structure_is_by_analogy": true}, {"formula": "Lu(SeO3)F", "space_group": "P-1", "share_of_atoms": 0.3, "formation_energy_eV_per_atom": -2.541, "structure_is_from": "the Materials Project"}], "energy_above_that_mixture_meV_per_atom": -8}, "measured": ["Measured at an unlisted temperature: a = 9.883 Å and c = 7.066 Å (Wu et al., Chemistry of Materials, 2020; COD 4003518). The relaxed volume is 0.5% larger. In the measured cell, the relaxed fractional coordinates put every atom within 0.04 Å of its measured place.", "Measured: volume 14.94 Å³/atom (273 K, diffraction)."], "notes_on_the_results": {"notes": ["Through its 7 O and 1 F, Lu shares edges with 4 Lu and 1 Se, and corners with 5 Se. Through its 3 O, Se1 shares corners with 6 Lu. Through its 3 O, Se2 shares an edge with 1 Lu, and corners with 3 Lu.", "The relaxed crystal is itself among the listed phases, and the Materials Project or the COD lists a sample in its space group.", "No moments survive from a start with parallel spins.", "The band gap is direct, at Γ."]}, "run_times": {"relaxation_and_ground_state": ["The learned potential PET-MAD, first guess at the structure, which DFT may not use (40 atoms): 26 s on 4 vCPUs (AMD EPYC).", "r²SCAN single point, 2 runs (40 atoms): 69 s (96 k-points) and 1.8 min (36 k-points, spin-polarised) on 4 vCPUs (Intel Xeon).", "r²SCAN relaxation (40 atoms, 36 k-points, 8 steps): 39 s on 16 vCPUs (Intel Xeon).", "r²SCAN single point with band energies (40 atoms, 36 k-points, bands at 48 k-points): 59 s on 16 vCPUs (Intel Xeon).", "r²SCAN single point with band energies (40 atoms, 36 k-points, bands at 3 k-points): 1.8 min on 4 vCPUs (Intel Xeon Platinum 8124M).", "Together these used 47 vCPU-minutes."]}}